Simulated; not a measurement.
{"material": "Ti₂In₅ on 4H-SiC(0001)", "family": "contacts to silicon carbide", "design": {"semiconductor": "4H-SiC", "face": "(0001)", "contact": "Ti2In5"}, "name": "Ti₂In₅ on 4H-SiC(0001)", "semiconductor": "4H-SiC", "semiconductor_face": "(0001)", "contact": "Ti2In5", "contact_structure": "relaxed from COD 7222709", "contact_space_group": "P4/mbm", "spin": "none, so any magnetic order is left out", "terminating_element": null, "segregated_element": null, "method": "Periodic cells of alternating semiconductor and contact, each with two interfaces and its own orientation of the contact, which takes the strain. The learned potential PET-MAD chose each cell's endings and arrangement. Our DFT code then relaxed all but the semiconductor's middle in r²SCAN (PAW, 480 eV). A barrier joins r²SCAN's Fermi level to the bulk's HSE06 band edges through the electrostatic potential in that middle, with spin–orbit coupling in the valence edge. It is the named face's, and the interface energy is the mean of that face's and the opposite one's. The interface energy is against the bulk semiconductor and the strained contact, whose strain energy is the learned potential's, at the chemical potentials given, which are in the middle of any range that is left free, and against the pure element for any added atoms. That with no reservoir has each cell at the potentials that favour it least, of those that the two crystals allow. A relaxation has settled once its forces are under 0.12 eV/Å and the next step promises under 0.03 eV, or once they are under 0.35 eV/Å and two steps have gained under 0.03 eV.", "check_against_measurements": {"summary": "This method failed its comparison with measurements on such contacts. Against 8 published barriers of cleanly laid or reacted contacts on bare 6H-SiC, it was 0.39 eV off (root mean square), and 0.18 eV too high on average. Seven more, on oxygen-covered 3C-SiC, were 0.71 eV too low. Over all 15, the difference between two contacts was 0.51 eV off, which is worse than the 0.41 eV of predicting none, and had the right sign in only 12 of 23 pairs that differ by 0.2 eV or more. Most compounds, and interface energies, are unchecked. The calculated gaps are 0.11 to 0.14 eV under the measured ones in Hara's thesis (Kyoto University). So these values are this method's, and aren't known to be a real contact's.", "properties": {}}, "notes": ["with one cell, the barrier is that of the arrangement found, and another search could give a different one", "on this polar face the barrier is rough, as the potential's slope in the semiconductor's middle is followed in a straight line to the face", "every interface is clean and at 0 K; the search lets the outer 3 to 4 Å of each crystal mix, which for a reactive metal can take up most or all of the contact, as that may be only 11 Å thick", "the search is short and can miss the lowest arrangement, and the barriers have no image lowering or band bending", "the k-mesh is shifted to leave out the zone's centre, so states at a band's very edge aren't sampled; a negative barrier means that the Fermi level lies in the band, and its size is rough", "VASP supplied the band edges' small steps from the k-mesh to the true extrema, and the spin–orbit shift", "the search could add or remove outer atoms, so the element that meets the contact needn't be the one that usually ends this face"], "electron_barrier_eV": 1.41, "hole_barrier_eV": 1.73, "hse06_band_gap_eV": 3.14, "interface_energy_J_per_m2": 1.51, "interface_energy_with_no_reservoir_J_per_m2": 1.51, "values_are": "means over the cells", "cells_without_a_result": 0, "barrier_standard_error_eV": 0.27, "barrier_standard_error_is": "from the 0.27 eV by which such a contact's cells usually scatter", "chemical_potentials_against_the_elements_eV": {"Si": -0.36, "C": -0.36, "Ti": -0.43, "In": -0.17}, "cells": [{"contact_face": "(100)", "contact_strains_percent": [6.2, 3.0], "area_angstrom2": 65.5, "formula": "C72In40Si72Ti16", "electron_barrier_eV": 1.41, "hole_barrier_eV": 1.73, "interface_energy_J_per_m2": 1.51, "rough_electron_barrier_at_the_opposite_face_eV": 1.61, "k_mesh": [4, 4, 1], "largest_force_eV_per_angstrom": 0.094, "relaxation_settled": true, "thickest_mixed_layer_angstrom": 0.0, "contact_atoms": 56, "contact_atoms_over_3.6_angstrom_from_the_semiconductors": 40, "structure_from_the_learned_potential": {"lattice_angstrom": [[6.152, 0.0, 0.0], [0.0, 10.655, 0.0], [-3.068, 1.865, 42.052]], "species": ["In", "In", "In", "In", "In", "In", "In", "In", "Ti", "Ti", "C", "C", "C", "C", "C", "C", "C", "C", "Si", "Si", "Si", "Si", "Si", "Si", "Si", "Si", "C", "C", "C", "C", "C", "C", "C", "C", "Si", "Si", "Si", "Si", "Si", "Si", "Si", "Si", "C", "C", "C", "C", "C", "C", "C", "C", "Si", "Si", "Si", "Si", "Si", "Si", "Si", "Si", "C", "C", "C", "C", "C", "C", "C", "C", "Si", "Si", "Si", "Si", "Si", "Si", "Si", "Si", "C", "C", "C", "C", "C", "C", "C", "C", "Si", "Si", "Si", "Si", "Si", "Si", "Si", "Si", "C", "C", "C", "C", "C", "C", "C", "C", "Si", "Si", "Si", "Si", "Si", "Si", "Si", "Si", "C", "C", "C", "C", "C", "C", "C", "C", "Si", "Si", "Si", "Si", "Si", "Si", "Si", "Si", "C", "C", "C", "C", "C", "C", "C", "C", "Si", "Si", "Si", "Si", "Si", "Si", "Si", "Si", "C", "C", "C", "C", "C", "C", "C", "C", "Si", "Si", "Si", "Si", "Si", "Si", "Si", "Si", "Ti", "Ti", "In", "In", "In", "In", "In", "In", "In", "In", "Ti", "Ti", "In", "In", "In", "In", "Ti", "Ti", "In", "In", "In", "In", "In", "In", "Ti", "Ti", "In", "In", "In", "In", "Ti", "Ti", "In", "In", "In", "In", "In", "In", "Ti", "Ti", "In", "In", "In", "In", "Ti", "Ti"], "cartesian_positions_angstrom": [[1.542, 2.348, -14.215], [4.618, 2.348, -14.215], [1.536, 5.28, -13.546], [4.612, 5.28, -13.546], [1.535, 8.128, -12.741], [4.611, 8.128, -12.741], [3.072, 0.216, -12.574], [-0.004, 0.216, -12.574], [-0.002, 3.616, -11.706], [3.074, 3.616, -11.706], [1.535, 7.971, -10.435], [4.611, 7.969, -10.435], [4.612, 2.711, -10.402], [1.536, 2.711, -10.402], [-0.002, 5.255, -10.383], [3.075, 5.255, -10.383], [3.074, 10.651, -10.332], [-0.002, 10.652, -10.332], [3.072, 7.075, -9.878], [-0.002, 7.075, -9.878], [4.612, 9.742, -9.802], [1.536, 9.744, -9.801], [3.074, 1.741, -9.758], [-0.001, 1.741, -9.758], [4.612, 4.48, -9.673], [1.536, 4.481, -9.674], [3.076, 7.097, -7.925], [-0.001, 7.097, -7.925], [1.537, 9.758, -7.887], [4.613, 9.758, -7.888], [-0.001, 1.786, -7.87], [3.076, 1.786, -7.87], [1.537, 4.439, -7.814], [4.612, 4.439, -7.814], [3.075, 8.868, -7.268], [-0.0, 8.868, -7.268], [1.537, 6.238, -7.254], [4.614, 6.237, -7.253], [4.613, 0.873, -7.251], [1.537, 0.874, -7.251], [-0.0, 3.547, -7.21], [3.075, 3.547, -7.211], [3.076, 8.875, -5.361], [0.0, 8.875, -5.361], [4.614, 0.886, -5.354], [3.076, 3.549, -5.332], [1.538, 0.885, -5.354], [0.0, 3.549, -5.332], [4.614, 6.222, -5.353], [1.538, 6.222, -5.354], [4.614, 9.76, -4.734], [1.538, 9.76, -4.734], [0.0, 1.77, -4.724], [4.614, 4.445, -4.722], [3.076, 1.77, -4.724], [1.538, 4.445, -4.722], [0.0, 7.106, -4.728], [3.076, 7.106, -4.728], [4.614, 9.767, -2.836], [1.538, 9.767, -2.836], [0.0, 1.776, -2.836], [4.614, 4.44, -2.836], [3.076, 1.776, -2.836], [1.538, 4.44, -2.836], [0.0, 7.103, -2.836], [3.076, 7.103, -2.836], [0.0, 0.0, -2.205], [3.076, 0.0, -2.205], [1.538, 2.664, -2.205], [0.0, 5.327, -2.205], [4.614, 2.664, -2.205], [3.076, 5.327, -2.205], [1.538, 7.991, -2.205], [4.614, 7.991, -2.205], [0.0, 0.0, -0.312], [3.076, 0.0, -0.312], [1.538, 2.664, -0.312], [0.0, 5.327, -0.312], [4.614, 2.664, -0.312], [3.076, 5.327, -0.312], [1.538, 7.991, -0.312], [4.614, 7.991, -0.312], [4.614, 9.767, 0.312], [1.538, 9.767, 0.312], [0.0, 1.776, 0.312], [4.614, 4.44, 0.312], [3.076, 1.776, 0.312], [1.538, 4.44, 0.312], [0.0, 7.103, 0.312], [3.076, 7.103, 0.312], [4.614, 9.767, 2.199], [1.538, 9.767, 2.199], [0.0, 1.776, 2.199], [4.614, 4.44, 2.199], [3.076, 1.776, 2.199], [1.538, 4.44, 2.199], [0.0, 7.103, 2.199], [3.076, 7.103, 2.199], [3.076, 8.879, 2.83], [0.0, 8.879, 2.83], [4.614, 0.888, 2.83], [3.076, 3.552, 2.83], [1.538, 0.888, 2.83], [0.0, 3.552, 2.83], [4.614, 6.215, 2.83], [1.538, 6.215, 2.83], [3.076, 8.883, 4.727], [0.0, 8.883, 4.727], [4.614, 0.894, 4.733], [3.076, 3.553, 4.732], [1.538, 0.894, 4.733], [0.0, 3.552, 4.732], [4.614, 6.212, 4.721], [1.538, 6.213, 4.721], [4.614, 9.774, 5.347], [1.538, 9.774, 5.347], [0.0, 1.78, 5.361], [4.614, 4.438, 5.353], [3.076, 1.78, 5.361], [1.538, 4.438, 5.353], [0.0, 7.101, 5.333], [3.076, 7.101, 5.333], [3.077, 7.096, 7.216], [0.001, 7.097, 7.216], [4.616, 9.775, 7.242], [1.54, 9.775, 7.242], [4.614, 4.437, 7.25], [1.538, 4.438, 7.25], [3.076, 1.78, 7.264], [0.001, 1.781, 7.264], [4.615, 7.987, 7.826], [1.539, 7.987, 7.826], [3.076, 5.326, 7.869], [0.001, 5.327, 7.869], [3.077, 0.005, 7.879], [0.002, 0.006, 7.879], [1.539, 2.668, 7.903], [4.614, 2.668, 7.903], [4.613, 7.973, 9.706], [1.537, 7.973, 9.706], [3.075, 5.331, 9.774], [-0.001, 5.331, 9.774], [3.076, 10.649, 9.779], [-0.001, 10.649, 9.779], [4.612, 2.675, 9.815], [1.536, 2.675, 9.815], [-0.001, 7.114, 10.331], [3.075, 7.114, 10.331], [1.538, 9.725, 10.358], [4.614, 9.724, 10.358], [4.613, 4.46, 10.434], [1.537, 4.46, 10.434], [-0.001, 1.785, 10.464], [3.075, 1.785, 10.464], [3.08, 10.575, 12.237], [0.004, 10.575, 12.237], [0.01, 7.483, 12.939], [3.085, 7.483, 12.939], [1.551, 4.695, 13.127], [4.626, 4.695, 13.127], [1.544, 1.815, 13.775], [4.62, 1.815, 13.775], [1.546, 9.533, 14.658], [4.622, 9.533, 14.658], [0.011, 3.674, 15.572], [3.086, 3.674, 15.572], [1.544, 6.433, 15.808], [4.62, 6.433, 15.808], [1.557, 1.206, 16.843], [4.633, 1.206, 16.843], [0.006, 9.082, 17.142], [3.082, 9.082, 17.142], [1.548, 4.111, 18.083], [4.624, 4.111, 18.083], [1.552, 7.158, 18.78], [4.628, 7.158, 18.78], [1.54, 10.194, 19.471], [4.616, 10.194, 19.471], [0.011, 5.249, 20.448], [3.087, 5.249, 20.448], [1.566, 2.473, 20.68], [4.641, 2.473, 20.68], [1.56, 7.802, 21.724], [4.635, 7.802, 21.724], [0.008, 10.563, 21.965], [3.083, 10.563, 21.965], [1.546, 4.852, 22.946], [4.622, 4.852, 22.946], [1.546, 1.838, 23.62], [4.622, 1.838, 23.62], [1.54, 9.431, 24.326], [4.616, 9.431, 24.326], [0.008, 3.741, 25.311], [3.084, 3.741, 25.311], [1.554, 6.525, 25.531], [4.63, 6.525, 25.531], [1.537, 1.115, 26.555], [4.613, 1.115, 26.555], [0.002, 9.041, 26.847], [3.078, 9.041, 26.847]]}, "structure_relaxed_in_r2scan": {"lattice_angstrom": [[6.152, 0.0, 0.0], [0.0, 10.655, 0.0], [-3.067, 1.816, 41.954]], "species": ["In", "In", "In", "In", "In", "In", "In", "In", "Ti", "Ti", "C", "C", "C", "C", "C", "C", "C", "C", "Si", "Si", "Si", "Si", "Si", "Si", "Si", "Si", "C", "C", "C", "C", "C", "C", "C", "C", "Si", "Si", "Si", "Si", "Si", "Si", "Si", "Si", "C", "C", "C", "C", "C", "C", "C", "C", "Si", "Si", "Si", "Si", "Si", "Si", "Si", "Si", "C", "C", "C", "C", "C", "C", "C", "C", "Si", "Si", "Si", "Si", "Si", "Si", "Si", "Si", "C", "C", "C", "C", "C", "C", "C", "C", "Si", "Si", "Si", "Si", "Si", "Si", "Si", "Si", "C", "C", "C", "C", "C", "C", "C", "C", "Si", "Si", "Si", "Si", "Si", "Si", "Si", "Si", "C", "C", "C", "C", "C", "C", "C", "C", "Si", "Si", "Si", "Si", "Si", "Si", "Si", "Si", "C", "C", "C", "C", "C", "C", "C", "C", "Si", "Si", "Si", "Si", "Si", "Si", "Si", "Si", "C", "C", "C", "C", "C", "C", "C", "C", "Si", "Si", "Si", "Si", "Si", "Si", "Si", "Si", "Ti", "Ti", "In", "In", "In", "In", "In", "In", "In", "In", "Ti", "Ti", "In", "In", "In", "In", "Ti", "Ti", "In", "In", "In", "In", "In", "In", "Ti", "Ti", "In", "In", "In", "In", "Ti", "Ti", "In", "In", "In", "In", "In", "In", "Ti", "Ti", "In", "In", "In", "In", "Ti", "Ti"], "cartesian_positions_angstrom": [[1.537, 2.288, -14.145], [4.613, 2.288, -14.145], [1.539, 5.246, -13.568], [4.615, 5.246, -13.568], [1.536, 8.073, -12.717], [4.612, 8.073, -12.717], [3.075, 0.174, -12.594], [-0.001, 0.174, -12.594], [-0.001, 3.641, -11.662], [3.075, 3.641, -11.662], [1.537, 7.988, -10.442], [4.613, 7.987, -10.442], [4.613, 2.709, -10.388], [1.537, 2.71, -10.388], [-0.001, 5.283, -10.374], [3.075, 5.283, -10.374], [3.075, 10.666, -10.36], [-0.001, 10.666, -10.36], [3.074, 7.101, -9.864], [-0.001, 7.101, -9.864], [4.613, 9.756, -9.811], [1.537, 9.757, -9.81], [3.075, 1.746, -9.759], [-0.001, 1.746, -9.759], [4.613, 4.496, -9.668], [1.537, 4.496, -9.668], [3.075, 7.102, -7.923], [-0.001, 7.101, -7.923], [1.537, 9.764, -7.898], [4.613, 9.765, -7.898], [-0.0, 1.788, -7.872], [3.075, 1.788, -7.872], [1.537, 4.44, -7.814], [4.613, 4.441, -7.814], [3.075, 8.875, -7.274], [-0.001, 8.874, -7.274], [1.537, 6.24, -7.252], [4.613, 6.241, -7.252], [4.613, 0.878, -7.254], [1.538, 0.877, -7.254], [-0.001, 3.545, -7.211], [3.075, 3.546, -7.211], [3.075, 8.876, -5.364], [-0.0, 8.876, -5.364], [4.613, 0.884, -5.356], [3.075, 3.549, -5.331], [1.538, 0.885, -5.356], [-0.0, 3.549, -5.331], [4.613, 6.22, -5.352], [1.538, 6.22, -5.352], [4.613, 9.762, -4.734], [1.538, 9.762, -4.734], [-0.0, 1.771, -4.723], [4.613, 4.445, -4.72], [3.076, 1.771, -4.723], [1.538, 4.445, -4.72], [-0.0, 7.109, -4.728], [3.075, 7.109, -4.728], [4.614, 9.767, -2.836], [1.538, 9.767, -2.836], [0.0, 1.776, -2.836], [4.614, 4.44, -2.836], [3.076, 1.776, -2.836], [1.538, 4.44, -2.836], [0.0, 7.103, -2.836], [3.076, 7.103, -2.836], [0.0, 0.0, -2.205], [3.076, 0.0, -2.205], [1.538, 2.664, -2.205], [0.0, 5.327, -2.205], [4.614, 2.664, -2.205], [3.076, 5.327, -2.205], [1.538, 7.991, -2.205], [4.614, 7.991, -2.205], [0.0, 0.0, -0.312], [3.076, 0.0, -0.312], [1.538, 2.664, -0.312], [0.0, 5.327, -0.312], [4.614, 2.664, -0.312], [3.076, 5.327, -0.312], [1.538, 7.991, -0.312], [4.614, 7.991, -0.312], [4.614, 9.767, 0.312], [1.538, 9.767, 0.312], [0.0, 1.776, 0.312], [4.614, 4.44, 0.312], [3.076, 1.776, 0.312], [1.538, 4.44, 0.312], [0.0, 7.103, 0.312], [3.076, 7.103, 0.312], [4.614, 9.767, 2.199], [1.538, 9.767, 2.199], [0.0, 1.776, 2.199], [4.614, 4.44, 2.199], [3.076, 1.776, 2.199], [1.538, 4.44, 2.199], [0.0, 7.103, 2.199], [3.076, 7.103, 2.199], [3.076, 8.879, 2.83], [0.0, 8.879, 2.83], [4.614, 0.888, 2.83], [3.076, 3.552, 2.83], [1.538, 0.888, 2.83], [0.0, 3.552, 2.83], [4.614, 6.215, 2.83], [1.538, 6.215, 2.83], [3.076, 8.879, 4.726], [0.001, 8.879, 4.725], [4.614, 0.892, 4.732], [3.076, 3.549, 4.734], [1.538, 0.892, 4.732], [0.001, 3.549, 4.734], [4.614, 6.208, 4.719], [1.538, 6.208, 4.719], [4.614, 9.774, 5.348], [1.539, 9.774, 5.348], [0.001, 1.779, 5.371], [4.614, 4.436, 5.364], [3.076, 1.779, 5.371], [1.539, 4.436, 5.364], [0.001, 7.096, 5.334], [3.076, 7.096, 5.334], [3.077, 7.095, 7.213], [0.001, 7.095, 7.213], [4.615, 9.778, 7.242], [1.539, 9.778, 7.242], [4.615, 4.439, 7.261], [1.539, 4.439, 7.261], [3.077, 1.783, 7.276], [0.001, 1.783, 7.276], [4.615, 7.987, 7.821], [1.539, 7.987, 7.821], [3.077, 5.328, 7.889], [0.001, 5.328, 7.889], [3.077, 0.009, 7.888], [0.002, 0.009, 7.888], [1.539, 2.672, 7.93], [4.615, 2.673, 7.93], [4.616, 7.978, 9.694], [1.54, 7.978, 9.694], [3.078, 5.341, 9.801], [0.002, 5.34, 9.801], [3.078, 10.65, 9.801], [0.002, 10.65, 9.801], [4.615, 2.678, 9.843], [1.54, 2.678, 9.843], [0.002, 7.132, 10.342], [3.078, 7.132, 10.342], [1.54, 9.717, 10.346], [4.616, 9.717, 10.346], [4.616, 4.467, 10.475], [1.54, 4.466, 10.475], [0.002, 1.786, 10.519], [3.078, 1.786, 10.519], [3.079, 10.536, 12.241], [0.003, 10.536, 12.241], [0.006, 7.442, 12.968], [3.082, 7.442, 12.968], [1.543, 4.7, 13.148], [4.619, 4.7, 13.148], [1.542, 1.817, 13.661], [4.618, 1.817, 13.661], [1.544, 9.51, 14.625], [4.62, 9.51, 14.625], [0.005, 3.618, 15.555], [3.081, 3.618, 15.555], [1.546, 6.424, 15.772], [4.622, 6.424, 15.772], [1.542, 1.216, 16.799], [4.618, 1.216, 16.799], [0.008, 9.101, 17.111], [3.084, 9.101, 17.111], [1.546, 4.098, 18.082], [4.622, 4.098, 18.082], [1.546, 7.181, 18.745], [4.622, 7.181, 18.745], [1.55, 10.213, 19.429], [4.625, 10.213, 19.429], [0.008, 5.266, 20.412], [3.084, 5.266, 20.412], [1.544, 2.48, 20.666], [4.62, 2.48, 20.666], [1.544, 7.798, 21.696], [4.62, 7.798, 21.696], [0.009, 10.602, 21.93], [3.085, 10.602, 21.93], [1.548, 4.858, 22.922], [4.624, 4.858, 22.922], [1.546, 1.862, 23.61], [4.622, 1.862, 23.61], [1.548, 9.413, 24.262], [4.624, 9.413, 24.262], [0.008, 3.768, 25.29], [3.084, 3.768, 25.29], [1.544, 6.542, 25.444], [4.62, 6.542, 25.444], [1.545, 1.081, 26.537], [4.621, 1.081, 26.537], [0.009, 9.009, 26.803], [3.085, 9.009, 26.803]]}}], "run_times": ["structure search with the learned potential PET-MAD (200 atoms): 1,057 s on 16 vCPUs (AMD EPYC).", "r²SCAN relaxation in our DFT code (200 atoms): 147 s on 16 vCPUs (AMD EPYC).", "r²SCAN single point in our DFT code (200 atoms): 1,126 s on 16 vCPUs (AMD EPYC)."]}